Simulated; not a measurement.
{"material": "amorphous BeZrO₃ on GaN", "family": "amorphous insulators on GaN and silicon carbide", "design": {"channel": "GaN", "host": "Zr", "guest": "Be", "share": 0.5, "nitrogen": 0}, "what": "one periodic stack of amorphous BeZrO₃ and GaN(0001), with two interfaces", "formula": "Be24Ga120Zr24H18N120O81", "method": "Quenched from the melt with the learned potential PET-MAD, and partly relaxed in r²SCAN with the channel's inner planes held. The barriers use this stack's line-up, HSE06 edges for the channel, and dielectric-dependent PBE0 edges for the vibrating glass. The channel is two mirrored halves, whose backs are capped with hydrogen and face each other across a gap.", "check_against_measurements": {"summary": "Barriers for holes were compared with 18 photoemission values from three groups, mostly of simple oxides on GaN. A change of insulator within one group's values was 0.63 eV off, against 1.03 eV for predicting no change, but among the metal oxides alone it was hardly better than predicting no change. Barriers for electrons failed the same check (1.6 eV off, no better than no change), and oxynitrides, the interface's own dipole and the other properties are unchecked.", "properties": {"barrier for holes": {"bar": "missed, with an error in a change of 0.63 eV, where 0.5 was allowed and predicting no change gives 1.03", "least_change_taken_as_resolved": "0.65 eV"}}, "failed": {"barrier for electrons": "an error in a change of 1.63 eV, against a bar of 0.50 and 1.60 for predicting no change"}}, "known_limit": "Against 12 measured cases on GaN and SiC, ten of this method's conduction edges were within about 0.8 eV, as often high as low. MgO's was about 3 eV too low, and that of an oxide of Al and Ti 1.5 eV too high. So a change in the barrier for electrons between insulators was no better than predicting none.", "caveats": ["By our own rule, a cell is partly crystallised if its cations' strongest Bragg peak is over half a perfect crystal's. Glassy ones have 0.15 to 0.4 of it, and some lie between.", "The hybrid's gaps of these glasses can miss those of real films by about 2 eV either way. Silica's is 9.9 eV against a measured 8.9 (Afanas'ev and Stesmans, 2000), and MgO's barriers on GaN are 2.3 eV for holes and 0.1 for electrons, against a measured 1.2 and 2.8 (Supardan and colleagues, 2019)."], "against_photoemission": "This very pair wasn't compared. In the check's ZrO₂ on GaN, the insulator's conduction edge over the channel's valence edge is 0.32 eV below one group's measured value, and the barrier for holes is 0.75 eV above one group's measured value. This design may miss by another amount.", "quench_ps": 13.8, "partly_crystallised": false, "strongest_bragg_peak_of_the_cations": 0.179, "barriers_ev": {"electrons": 1.671, "holes": 1.23}, "r2scan_gap_at_one_k_point_ev": 2.275, "largest_force_left_ev_angstrom": 0.133, "structure_from_learned_potential": {"lattice_angstrom": [[9.567, 5.524, 0.0], [-9.567, 5.524, 0.0], [0.0, 0.0, 45.198]], "sites_fractional": [["Ga", 0.9977, 0.4997, 0.6183], ["Ga", 0.1692, 0.8428, 0.6224], ["Ga", 0.9975, 0.999, 0.62], ["Ga", 0.1686, 0.3281, 0.6209], ["Ga", 0.3362, 0.669, 0.6232], ["Ga", 0.3399, 0.1672, 0.619], ["Ga", 0.4996, 0.4988, 0.6212], ["Ga", 0.6678, 0.834, 0.6193], ["Ga", 0.5074, 0.005, 0.6204], ["Ga", 0.6717, 0.3355, 0.6213], ["Ga", 0.8362, 0.6661, 0.6176], ["Ga", 0.8345, 0.1681, 0.6201], ["N", 0.1695, 0.6719, 0.6091], ["N", 0.3382, 0.9999, 0.6062], ["N", 0.1691, 0.1636, 0.6065], ["N", 0.3324, 0.5, 0.6078], ["N", 0.4998, 0.8331, 0.6069], ["N", 0.5047, 0.337, 0.6065], ["N", 0.6656, 0.6649, 0.6067], ["N", 0.8326, 0.0005, 0.6057], ["N", 0.6721, 0.1716, 0.6055], ["N", 0.8326, 0.4988, 0.6041], ["N", 0.0021, 0.8365, 0.6057], ["N", 0.0054, 0.3334, 0.6063], ["Ga", 0.1678, 0.6682, 0.5643], ["Ga", 0.3339, 0.9995, 0.5633], ["Ga", 0.1669, 0.1663, 0.5633], ["Ga", 0.333, 0.5002, 0.564], ["Ga", 0.4995, 0.8333, 0.5636], ["Ga", 0.5015, 0.3343, 0.5634], ["Ga", 0.6661, 0.666, 0.5632], ["Ga", 0.8333, 0.0003, 0.5629], ["Ga", 0.6676, 0.1678, 0.5631], ["Ga", 0.8325, 0.4989, 0.5622], ["Ga", 0.001, 0.8342, 0.563], ["Ga", 0.0007, 0.3328, 0.5633], ["N", 0.0, 0.5, 0.5491], ["N", 0.1667, 0.8333, 0.5491], ["N", 0.0, 0.0, 0.5491], ["N", 0.1667, 0.3333, 0.5491], ["N", 0.3333, 0.6667, 0.5491], ["N", 0.3333, 0.1667, 0.5491], ["N", 0.5, 0.5, 0.5491], ["N", 0.6667, 0.8333, 0.5491], ["N", 0.5, 0.0, 0.5491], ["N", 0.6667, 0.3333, 0.5491], ["N", 0.8333, 0.6667, 0.5491], ["N", 0.8333, 0.1667, 0.5491], ["Ga", 0.0, 0.5, 0.5058], ["Ga", 0.1667, 0.8333, 0.5058], ["Ga", 0.0, 0.0, 0.5058], ["Ga", 0.1667, 0.3333, 0.5058], ["Ga", 0.3333, 0.6667, 0.5058], ["Ga", 0.3333, 0.1667, 0.5058], ["Ga", 0.5, 0.5, 0.5058], ["Ga", 0.6667, 0.8333, 0.5058], ["Ga", 0.5, 0.0, 0.5058], ["Ga", 0.6667, 0.3333, 0.5058], ["Ga", 0.8333, 0.6667, 0.5058], ["Ga", 0.8333, 0.1667, 0.5058], ["N", 0.1667, 0.6667, 0.4917], ["N", 0.3333, 1.0, 0.4917], ["N", 0.1667, 0.1667, 0.4917], ["N", 0.3333, 0.5, 0.4917], ["N", 0.5, 0.8333, 0.4917], ["N", 0.5, 0.3333, 0.4917], ["N", 0.6667, 0.6667, 0.4917], ["N", 0.8333, 1.0, 0.4917], ["N", 0.6667, 0.1667, 0.4917], ["N", 0.8333, 0.5, 0.4917], ["N", 0.0, 0.8333, 0.4917], ["N", 1.0, 0.3333, 0.4917], ["Ga", 0.1667, 0.6667, 0.4484], ["Ga", 0.3333, 1.0, 0.4484], ["Ga", 0.1667, 0.1667, 0.4484], ["Ga", 0.3333, 0.5, 0.4484], ["Ga", 0.5, 0.8333, 0.4484], ["Ga", 0.5, 0.3333, 0.4484], ["Ga", 0.6667, 0.6667, 0.4484], ["Ga", 0.8333, 1.0, 0.4484], ["Ga", 0.6667, 0.1667, 0.4484], ["Ga", 0.8333, 0.5, 0.4484], ["Ga", 0.0, 0.8333, 0.4484], ["Ga", 1.0, 0.3333, 0.4484], ["N", 0.0, 0.5, 0.4342], ["N", 0.1667, 0.8333, 0.4342], ["N", 0.0, 0.0, 0.4342], ["N", 0.1667, 0.3333, 0.4342], ["N", 0.3333, 0.6667, 0.4342], ["N", 0.3333, 0.1667, 0.4342], ["N", 0.5, 0.5, 0.4342], ["N", 0.6667, 0.8333, 0.4342], ["N", 0.5, 0.0, 0.4342], ["N", 0.6667, 0.3333, 0.4342], ["N", 0.8333, 0.6667, 0.4342], ["N", 0.8333, 0.1667, 0.4342], ["Ga", 0.0, 0.5, 0.3909], ["Ga", 0.1667, 0.8333, 0.3909], ["Ga", 0.0, 0.0, 0.3909], ["Ga", 0.1667, 0.3333, 0.3909], ["Ga", 0.3333, 0.6667, 0.3909], ["Ga", 0.3333, 0.1667, 0.3909], ["Ga", 0.5, 0.5, 0.3909], ["Ga", 0.6667, 0.8333, 0.3909], ["Ga", 0.5, 0.0, 0.3909], ["Ga", 0.6667, 0.3333, 0.3909], ["Ga", 0.8333, 0.6667, 0.3909], ["Ga", 0.8333, 0.1667, 0.3909], ["N", 0.1667, 0.6667, 0.3768], ["N", 0.3333, 1.0, 0.3768], ["N", 0.1667, 0.1667, 0.3768], ["N", 0.3333, 0.5, 0.3768], ["N", 0.5, 0.8333, 0.3768], ["N", 0.5, 0.3333, 0.3768], ["N", 0.6667, 0.6667, 0.3768], ["N", 0.8333, 1.0, 0.3768], ["N", 0.6667, 0.1667, 0.3768], ["N", 0.8333, 0.5, 0.3768], ["N", 0.0, 0.8333, 0.3768], ["N", 1.0, 0.3333, 0.3768], ["H", 0.3333, 1.0, 0.3542], ["H", 0.1667, 0.1667, 0.3542], ["H", 0.3333, 0.5, 0.3542], ["H", 0.5, 0.8333, 0.3542], ["H", 0.6667, 0.6667, 0.3542], ["H", 0.6667, 0.1667, 0.3542], ["H", 0.8333, 0.5, 0.3542], ["H", 0.0, 0.8333, 0.3542], ["H", 1.0, 0.3333, 0.3542], ["Ga", 0.9978, 0.4998, 0.0008], ["Ga", 0.1645, 0.8301, 0.0017], ["Ga", 0.9993, 0.0009, 0.0024], ["Ga", 0.1671, 0.3339, 0.9989], ["Ga", 0.3343, 0.666, 0.9992], ["Ga", 0.332, 0.1642, 0.0007], ["Ga", 0.5013, 0.5027, 0.9991], ["Ga", 0.6618, 0.8318, 0.9997], ["Ga", 0.4998, 0.001, 0.0001], ["Ga", 0.6697, 0.3349, 0.9984], ["Ga", 0.8278, 0.6678, 0.0001], ["Ga", 0.8326, 0.1644, 0.0011], ["N", 0.1664, 0.6649, 0.0144], ["N", 0.3318, 0.9983, 0.0142], ["N", 0.1669, 0.1681, 0.0148], ["N", 0.3331, 0.4994, 0.0137], ["N", 0.4969, 0.8331, 0.0144], ["N", 0.5009, 0.3335, 0.0127], ["N", 0.6618, 0.6669, 0.0151], ["N", 0.8303, 0.9961, 0.0148], ["N", 0.6677, 0.1686, 0.0143], ["N", 0.8328, 0.5031, 0.0142], ["N", 0.9984, 0.8327, 0.0144], ["N", 0.0002, 0.3328, 0.0135], ["Ga", 0.1671, 0.6662, 0.0575], ["Ga", 0.3336, 0.9999, 0.0575], ["Ga", 0.1672, 0.1676, 0.0576], ["Ga", 0.3336, 0.5001, 0.0569], ["Ga", 0.4996, 0.833, 0.0572], ["Ga", 0.5008, 0.334, 0.0567], ["Ga", 0.6657, 0.6667, 0.0575], ["Ga", 0.8323, 0.9989, 0.0578], ["Ga", 0.6668, 0.1673, 0.0573], ["Ga", 0.833, 0.5004, 0.0572], ["Ga", 0.9994, 0.8327, 0.0576], ["Ga", 0.0006, 0.3333, 0.0571], ["N", 0.0, 0.5, 0.0716], ["N", 0.1667, 0.8333, 0.0716], ["N", 0.0, 0.0, 0.0716], ["N", 0.1667, 0.3333, 0.0716], ["N", 0.3333, 0.6667, 0.0716], ["N", 0.3333, 0.1667, 0.0716], ["N", 0.5, 0.5, 0.0716], ["N", 0.6667, 0.8333, 0.0716], ["N", 0.5, 0.0, 0.0716], ["N", 0.6667, 0.3333, 0.0716], ["N", 0.8333, 0.6667, 0.0716], ["N", 0.8333, 0.1667, 0.0716], ["Ga", 0.0, 0.5, 0.1149], ["Ga", 0.1667, 0.8333, 0.1149], ["Ga", 0.0, 0.0, 0.1149], ["Ga", 0.1667, 0.3333, 0.1149], ["Ga", 0.3333, 0.6667, 0.1149], ["Ga", 0.3333, 0.1667, 0.1149], ["Ga", 0.5, 0.5, 0.1149], ["Ga", 0.6667, 0.8333, 0.1149], ["Ga", 0.5, 0.0, 0.1149], ["Ga", 0.6667, 0.3333, 0.1149], ["Ga", 0.8333, 0.6667, 0.1149], ["Ga", 0.8333, 0.1667, 0.1149], ["N", 0.1667, 0.6667, 0.1291], ["N", 0.3333, 1.0, 0.1291], ["N", 0.1667, 0.1667, 0.1291], ["N", 0.3333, 0.5, 0.1291], ["N", 0.5, 0.8333, 0.1291], ["N", 0.5, 0.3333, 0.1291], ["N", 0.6667, 0.6667, 0.1291], ["N", 0.8333, 1.0, 0.1291], ["N", 0.6667, 0.1667, 0.1291], ["N", 0.8333, 0.5, 0.1291], ["N", 0.0, 0.8333, 0.1291], ["N", 1.0, 0.3333, 0.1291], ["Ga", 0.1667, 0.6667, 0.1724], ["Ga", 0.3333, 1.0, 0.1724], ["Ga", 0.1667, 0.1667, 0.1724], ["Ga", 0.3333, 0.5, 0.1724], ["Ga", 0.5, 0.8333, 0.1724], ["Ga", 0.5, 0.3333, 0.1724], ["Ga", 0.6667, 0.6667, 0.1724], ["Ga", 0.8333, 1.0, 0.1724], ["Ga", 0.6667, 0.1667, 0.1724], ["Ga", 0.8333, 0.5, 0.1724], ["Ga", 0.0, 0.8333, 0.1724], ["Ga", 1.0, 0.3333, 0.1724], ["N", 0.0, 0.5, 0.1865], ["N", 0.1667, 0.8333, 0.1865], ["N", 0.0, 0.0, 0.1865], ["N", 0.1667, 0.3333, 0.1865], ["N", 0.3333, 0.6667, 0.1865], ["N", 0.3333, 0.1667, 0.1865], ["N", 0.5, 0.5, 0.1865], ["N", 0.6667, 0.8333, 0.1865], ["N", 0.5, 0.0, 0.1865], ["N", 0.6667, 0.3333, 0.1865], ["N", 0.8333, 0.6667, 0.1865], ["N", 0.8333, 0.1667, 0.1865], ["Ga", 0.0, 0.5, 0.2298], ["Ga", 0.1667, 0.8333, 0.2298], ["Ga", 0.0, 0.0, 0.2298], ["Ga", 0.1667, 0.3333, 0.2298], ["Ga", 0.3333, 0.6667, 0.2298], ["Ga", 0.3333, 0.1667, 0.2298], ["Ga", 0.5, 0.5, 0.2298], ["Ga", 0.6667, 0.8333, 0.2298], ["Ga", 0.5, 0.0, 0.2298], ["Ga", 0.6667, 0.3333, 0.2298], ["Ga", 0.8333, 0.6667, 0.2298], ["Ga", 0.8333, 0.1667, 0.2298], ["N", 0.1667, 0.6667, 0.244], ["N", 0.3333, 1.0, 0.244], ["N", 0.1667, 0.1667, 0.244], ["N", 0.3333, 0.5, 0.244], ["N", 0.5, 0.8333, 0.244], ["N", 0.5, 0.3333, 0.244], ["N", 0.6667, 0.6667, 0.244], ["N", 0.8333, 1.0, 0.244], ["N", 0.6667, 0.1667, 0.244], ["N", 0.8333, 0.5, 0.244], ["N", 0.0, 0.8333, 0.244], ["N", 1.0, 0.3333, 0.244], ["H", 0.3333, 1.0, 0.2666], ["H", 0.1667, 0.1667, 0.2666], ["H", 0.3333, 0.5, 0.2666], ["H", 0.5, 0.8333, 0.2666], ["H", 0.6667, 0.6667, 0.2666], ["H", 0.6667, 0.1667, 0.2666], ["H", 0.8333, 0.5, 0.2666], ["H", 0.0, 0.8333, 0.2666], ["H", 1.0, 0.3333, 0.2666], ["O", 0.1344, 0.5478, 0.6984], ["O", 0.7893, 0.6858, 0.9618], ["O", 0.8782, 0.3482, 0.7144], ["O", 0.317, 0.6579, 0.9587], ["Be", 0.7417, 0.4905, 0.8389], ["O", 0.7225, 0.9986, 0.763], ["O", 0.0675, 0.5338, 0.9019], ["O", 0.5354, 0.33, 0.7093], ["O", 0.8777, 0.8634, 0.7107], ["O", 0.0129, 0.0193, 0.9607], ["O", 0.1507, 0.821, 0.9599], ["Zr", 0.6958, 0.4776, 0.7359], ["Be", 0.7408, 0.7713, 0.7316], ["O", 0.845, 0.0074, 0.9161], ["Be", 0.0904, 0.3666, 0.7865], ["O", 0.8876, 0.5861, 0.7629], ["Be", 0.8316, 0.6909, 0.9299], ["Zr", 0.8079, 0.9911, 0.6894], ["O", 0.4511, 0.8894, 0.739], ["Be", 0.9218, 0.0721, 0.945], ["O", 0.2826, 0.8335, 0.9077], ["Be", 0.0277, 0.0895, 0.7797], ["O", 0.6666, 0.5268, 0.8644], ["O", 0.0639, 0.4063, 0.7516], ["Be", 0.7253, 0.1214, 0.8828], ["O", 0.8348, 0.8596, 0.8669], ["O", 0.5931, 0.9772, 0.8898], ["O", 0.2186, 0.6894, 0.7592], ["O", 0.2082, 0.1347, 0.9085], ["O", 0.2578, 0.4164, 0.7795], ["O", 0.9856, 0.1991, 0.7814], ["O", 0.8631, 0.6508, 0.6567], ["O", 0.1586, 0.2941, 0.6628], ["O", 0.8323, 0.6497, 0.8252], ["O", 0.8043, 0.1469, 0.853], ["O", 0.6814, 0.3531, 0.821], ["O", 0.5193, 0.6133, 0.8217], ["Be", 0.7707, 0.9008, 0.7819], ["Zr", 0.1771, 0.6686, 0.9362], ["Zr", 0.8688, 0.6913, 0.8742], ["O", 0.7605, 0.2032, 0.7936], ["Zr", 0.8467, 0.2181, 0.7509], ["O", 0.6791, 0.9024, 0.8124], ["O", 0.7014, 0.0855, 0.7136], ["Be", 0.2645, 0.0969, 0.7698], ["O", 0.6704, 0.2718, 0.7486], ["O", 0.9622, 0.8379, 0.9127], ["O", 0.3807, 0.6374, 0.7196], ["Zr", 0.3407, 0.3332, 0.9385], ["Zr", 0.3998, 0.8348, 0.8757], ["O", 0.7684, 0.7736, 0.7657], ["O", 0.6414, 0.8224, 0.9583], ["O", 0.7048, 0.35, 0.9586], ["O", 0.6502, 0.8423, 0.7177], ["Zr", 0.4228, 0.4262, 0.7979], ["Zr", 0.874, 0.0117, 0.8398], ["Be", 0.6464, 0.6811, 0.9472], ["Be", 0.8351, 0.5004, 0.6709], ["Be", 0.1752, 0.8559, 0.8412], ["Be", 0.6569, 0.0238, 0.7942], ["Zr", 0.0047, 0.3469, 0.684], ["O", 0.3736, 0.3892, 0.8956], ["O", 0.6727, 0.8289, 0.6605], ["O", 0.5055, 0.5132, 0.957], ["Be", 0.0264, 0.5798, 0.8736], ["O", 0.0029, 0.5084, 0.9596], ["O", 0.9762, 0.999, 0.6609], ["O", 0.7038, 0.709, 0.9124], ["Be", 0.2862, 0.6352, 0.6935], ["O", 0.3896, 0.0432, 0.7033], ["O", 0.5513, 0.0445, 0.659], ["O", 0.168, 0.8941, 0.6618], ["O", 0.8455, 0.5741, 0.9123], ["Be", 0.2765, 0.0365, 0.6804], ["Be", 0.3619, 0.9588, 0.7318], ["Be", 0.5406, 0.7493, 0.8068], ["O", 0.8677, 0.5683, 0.7049], ["O", 0.9305, 0.9571, 0.7995], ["Zr", 0.6603, 0.0016, 0.9357], ["O", 0.0667, 0.1556, 0.8483], ["Zr", 0.8469, 0.4053, 0.9288], ["O", 0.5157, 0.0261, 0.7981], ["O", 0.3144, 0.831, 0.8365], ["O", 0.5864, 0.4453, 0.7738], ["O", 0.1105, 0.7829, 0.7191], ["Zr", 0.5347, 0.6748, 0.6893], ["O", 0.1887, 0.1091, 0.6977], ["O", 0.6411, 0.6119, 0.7175], ["O", 0.1868, 0.3333, 0.958], ["O", 0.1323, 0.0938, 0.7575], ["O", 0.3159, 0.154, 0.9594], ["O", 0.7608, 0.2162, 0.9091], ["Zr", 0.3696, 0.317, 0.69], ["Zr", 0.8617, 0.3291, 0.8301], ["Zr", 0.568, 0.2275, 0.7876], ["O", 0.2341, 0.015, 0.8516], ["Zr", 0.9875, 0.7916, 0.6892], ["O", 0.5243, 0.0115, 0.9602], ["Be", 0.2118, 0.4112, 0.7467], ["O", 0.9905, 0.1581, 0.7093], ["O", 0.064, 0.732, 0.8636], ["Be", 0.8251, 0.8687, 0.9044], ["Zr", 0.9232, 0.7497, 0.7899], ["O", 0.4396, 0.7446, 0.7835], ["O", 0.8524, 0.1662, 0.6609], ["O", 0.8774, 0.48, 0.8586], ["O", 0.381, 0.3595, 0.8403], ["Be", 0.0851, 0.1352, 0.6778], ["Be", 0.3796, 0.7269, 0.7493], ["Zr", 0.4943, 0.5418, 0.8668], ["Zr", 0.5939, 0.1738, 0.6912], ["O", 0.9523, 0.4615, 0.6573], ["Be", 0.1371, 0.1631, 0.7265], ["O", 0.477, 0.4925, 0.6634], ["O", 0.3729, 0.2147, 0.7904], ["Zr", 0.1377, 0.9749, 0.9363], ["O", 0.0397, 0.4235, 0.8124], ["O", 0.3146, 0.9961, 0.761], ["O", 0.1221, 0.8284, 0.8046], ["O", 0.367, 0.675, 0.664], ["O", 0.69, 0.3523, 0.6623], ["O", 0.3675, 0.1773, 0.6593], ["Be", 0.6119, 0.9454, 0.7351], ["O", 0.8397, 0.136, 0.9607], ["Zr", 0.3195, 0.8493, 0.79], ["Zr", 0.0421, 0.5855, 0.7345], ["Zr", 0.2421, 0.1819, 0.8648], ["O", 0.4245, 0.6737, 0.8766], ["O", 0.2527, 0.3348, 0.7235]]}, "structure_after_r2scan": {"lattice_angstrom": [[9.567, 5.524, 0.0], [-9.567, 5.524, 0.0], [0.0, 0.0, 45.198]], "sites_fractional": [["Ga", 0.9969, 0.499, 0.6186], ["Ga", 0.1686, 0.8421, 0.6224], ["Ga", 0.9967, 0.998, 0.6202], ["Ga", 0.1678, 0.3272, 0.6212], ["Ga", 0.3351, 0.6678, 0.623], ["Ga", 0.339, 0.1663, 0.6192], ["Ga", 0.4985, 0.4977, 0.6214], ["Ga", 0.667, 0.8331, 0.6193], ["Ga", 0.5061, 0.0035, 0.6204], ["Ga", 0.6707, 0.3346, 0.6214], ["Ga", 0.8353, 0.6651, 0.6179], ["Ga", 0.8331, 0.1664, 0.6201], ["N", 0.1687, 0.6712, 0.6091], ["N", 0.3374, 0.9996, 0.6063], ["N", 0.1683, 0.1629, 0.6067], ["N", 0.3316, 0.4988, 0.6078], ["N", 0.4993, 0.8322, 0.6069], ["N", 0.5039, 0.3361, 0.6067], ["N", 0.6647, 0.664, 0.6069], ["N", 0.8321, 0.9996, 0.6057], ["N", 0.671, 0.1707, 0.6057], ["N", 0.832, 0.498, 0.6043], ["N", 0.0013, 0.8355, 0.6059], ["N", 0.0044, 0.3325, 0.6066], ["Ga", 0.1677, 0.6682, 0.5644], ["Ga", 0.3338, 0.9995, 0.5634], ["Ga", 0.1668, 0.1662, 0.5634], ["Ga", 0.3329, 0.4999, 0.564], ["Ga", 0.4995, 0.8332, 0.5636], ["Ga", 0.5014, 0.3343, 0.5635], ["Ga", 0.666, 0.6659, 0.5633], ["Ga", 0.8332, 0.0002, 0.563], ["Ga", 0.6674, 0.1678, 0.5632], ["Ga", 0.8324, 0.4989, 0.5623], ["Ga", 0.0008, 0.8341, 0.5631], ["Ga", 0.0007, 0.3328, 0.5634], ["N", 0.0, 0.5, 0.5491], ["N", 0.1667, 0.8333, 0.5491], ["N", 0.0, 0.0, 0.5491], ["N", 0.1667, 0.3333, 0.5491], ["N", 0.3333, 0.6667, 0.5491], ["N", 0.3333, 0.1667, 0.5491], ["N", 0.5, 0.5, 0.5491], ["N", 0.6667, 0.8333, 0.5491], ["N", 0.5, 0.0, 0.5491], ["N", 0.6667, 0.3333, 0.5491], ["N", 0.8333, 0.6667, 0.5491], ["N", 0.8333, 0.1667, 0.5491], ["Ga", 0.0, 0.5, 0.5058], ["Ga", 0.1667, 0.8333, 0.5058], ["Ga", 0.0, 0.0, 0.5058], ["Ga", 0.1667, 0.3333, 0.5058], ["Ga", 0.3333, 0.6667, 0.5058], ["Ga", 0.3333, 0.1667, 0.5058], ["Ga", 0.5, 0.5, 0.5058], ["Ga", 0.6667, 0.8333, 0.5058], ["Ga", 0.5, 0.0, 0.5058], ["Ga", 0.6667, 0.3333, 0.5058], ["Ga", 0.8333, 0.6667, 0.5058], ["Ga", 0.8333, 0.1667, 0.5058], ["N", 0.1667, 0.6667, 0.4917], ["N", 0.3333, 1.0, 0.4917], ["N", 0.1667, 0.1667, 0.4917], ["N", 0.3333, 0.5, 0.4917], ["N", 0.5, 0.8333, 0.4917], ["N", 0.5, 0.3333, 0.4917], ["N", 0.6667, 0.6667, 0.4917], ["N", 0.8333, 1.0, 0.4917], ["N", 0.6667, 0.1667, 0.4917], ["N", 0.8333, 0.5, 0.4917], ["N", 0.0, 0.8333, 0.4917], ["N", 1.0, 0.3333, 0.4917], ["Ga", 0.1667, 0.6667, 0.4484], ["Ga", 0.3333, 1.0, 0.4484], ["Ga", 0.1667, 0.1667, 0.4484], ["Ga", 0.3333, 0.5, 0.4484], ["Ga", 0.5, 0.8333, 0.4484], ["Ga", 0.5, 0.3333, 0.4484], ["Ga", 0.6667, 0.6667, 0.4484], ["Ga", 0.8333, 1.0, 0.4484], ["Ga", 0.6667, 0.1667, 0.4484], ["Ga", 0.8333, 0.5, 0.4484], ["Ga", 0.0, 0.8333, 0.4484], ["Ga", 1.0, 0.3333, 0.4484], ["N", 0.0, 0.5, 0.4342], ["N", 0.1667, 0.8333, 0.4342], ["N", 0.0, 0.0, 0.4342], ["N", 0.1667, 0.3333, 0.4342], ["N", 0.3333, 0.6667, 0.4342], ["N", 0.3333, 0.1667, 0.4342], ["N", 0.5, 0.5, 0.4342], ["N", 0.6667, 0.8333, 0.4342], ["N", 0.5, 0.0, 0.4342], ["N", 0.6667, 0.3333, 0.4342], ["N", 0.8333, 0.6667, 0.4342], ["N", 0.8333, 0.1667, 0.4342], ["Ga", 0.0, 0.5, 0.3909], ["Ga", 0.1667, 0.8333, 0.3909], ["Ga", 0.0, 0.0, 0.3909], ["Ga", 0.1667, 0.3333, 0.3909], ["Ga", 0.3333, 0.6667, 0.3909], ["Ga", 0.3333, 0.1667, 0.3909], ["Ga", 0.5, 0.5, 0.3909], ["Ga", 0.6667, 0.8333, 0.3909], ["Ga", 0.5, 0.0, 0.3909], ["Ga", 0.6667, 0.3333, 0.3909], ["Ga", 0.8333, 0.6667, 0.3909], ["Ga", 0.8333, 0.1667, 0.3909], ["N", 0.1667, 0.6667, 0.3768], ["N", 0.3333, 1.0, 0.3768], ["N", 0.1667, 0.1667, 0.3768], ["N", 0.3333, 0.5, 0.3768], ["N", 0.5, 0.8333, 0.3768], ["N", 0.5, 0.3333, 0.3768], ["N", 0.6667, 0.6667, 0.3768], ["N", 0.8333, 1.0, 0.3768], ["N", 0.6667, 0.1667, 0.3768], ["N", 0.8333, 0.5, 0.3768], ["N", 0.0, 0.8333, 0.3768], ["N", 1.0, 0.3333, 0.3768], ["H", 0.3333, 1.0, 0.3542], ["H", 0.1667, 0.1667, 0.3542], ["H", 0.3333, 0.5, 0.3542], ["H", 0.5, 0.8333, 0.3542], ["H", 0.6667, 0.6667, 0.3542], ["H", 0.6667, 0.1667, 0.3542], ["H", 0.8333, 0.5, 0.3542], ["H", 0.0, 0.8333, 0.3542], ["H", 1.0, 0.3333, 0.3542], ["Ga", 0.9976, 0.5005, 0.0007], ["Ga", 0.1647, 0.8309, 0.0013], ["Ga", 0.9992, 0.002, 0.0024], ["Ga", 0.1677, 0.3347, 0.999], ["Ga", 0.3336, 0.6664, 0.9994], ["Ga", 0.332, 0.1652, 0.0009], ["Ga", 0.5012, 0.5033, 0.9992], ["Ga", 0.6613, 0.832, 0.9999], ["Ga", 0.5002, 0.0015, 0.0002], ["Ga", 0.67, 0.3357, 0.9985], ["Ga", 0.8278, 0.6685, 0.0002], ["Ga", 0.8323, 0.165, 0.0011], ["N", 0.166, 0.6658, 0.0145], ["N", 0.332, 0.9989, 0.0142], ["N", 0.1668, 0.1688, 0.015], ["N", 0.3334, 0.5002, 0.0139], ["N", 0.4968, 0.8335, 0.0145], ["N", 0.5012, 0.3343, 0.0128], ["N", 0.6618, 0.6674, 0.0152], ["N", 0.8301, 0.9967, 0.0149], ["N", 0.6679, 0.1692, 0.0144], ["N", 0.8329, 0.5039, 0.0142], ["N", 0.9989, 0.8338, 0.0142], ["N", 0.0004, 0.3335, 0.0135], ["Ga", 0.167, 0.6665, 0.0574], ["Ga", 0.3336, 0.9999, 0.0575], ["Ga", 0.1671, 0.1677, 0.0577], ["Ga", 0.3336, 0.5002, 0.0569], ["Ga", 0.4995, 0.8331, 0.0573], ["Ga", 0.5009, 0.3341, 0.0567], ["Ga", 0.6656, 0.6667, 0.0576], ["Ga", 0.8322, 0.999, 0.0578], ["Ga", 0.6668, 0.1674, 0.0573], ["Ga", 0.833, 0.5005, 0.0572], ["Ga", 0.9995, 0.8329, 0.0575], ["Ga", 0.0006, 0.3334, 0.0571], ["N", 0.0, 0.5, 0.0716], ["N", 0.1667, 0.8333, 0.0716], ["N", 0.0, 0.0, 0.0716], ["N", 0.1667, 0.3333, 0.0716], ["N", 0.3333, 0.6667, 0.0716], ["N", 0.3333, 0.1667, 0.0716], ["N", 0.5, 0.5, 0.0716], ["N", 0.6667, 0.8333, 0.0716], ["N", 0.5, 0.0, 0.0716], ["N", 0.6667, 0.3333, 0.0716], ["N", 0.8333, 0.6667, 0.0716], ["N", 0.8333, 0.1667, 0.0716], ["Ga", 0.0, 0.5, 0.1149], ["Ga", 0.1667, 0.8333, 0.1149], ["Ga", 0.0, 0.0, 0.1149], ["Ga", 0.1667, 0.3333, 0.1149], ["Ga", 0.3333, 0.6667, 0.1149], ["Ga", 0.3333, 0.1667, 0.1149], ["Ga", 0.5, 0.5, 0.1149], ["Ga", 0.6667, 0.8333, 0.1149], ["Ga", 0.5, 0.0, 0.1149], ["Ga", 0.6667, 0.3333, 0.1149], ["Ga", 0.8333, 0.6667, 0.1149], ["Ga", 0.8333, 0.1667, 0.1149], ["N", 0.1667, 0.6667, 0.1291], ["N", 0.3333, 1.0, 0.1291], ["N", 0.1667, 0.1667, 0.1291], ["N", 0.3333, 0.5, 0.1291], ["N", 0.5, 0.8333, 0.1291], ["N", 0.5, 0.3333, 0.1291], ["N", 0.6667, 0.6667, 0.1291], ["N", 0.8333, 1.0, 0.1291], ["N", 0.6667, 0.1667, 0.1291], ["N", 0.8333, 0.5, 0.1291], ["N", 0.0, 0.8333, 0.1291], ["N", 1.0, 0.3333, 0.1291], ["Ga", 0.1667, 0.6667, 0.1724], ["Ga", 0.3333, 1.0, 0.1724], ["Ga", 0.1667, 0.1667, 0.1724], ["Ga", 0.3333, 0.5, 0.1724], ["Ga", 0.5, 0.8333, 0.1724], ["Ga", 0.5, 0.3333, 0.1724], ["Ga", 0.6667, 0.6667, 0.1724], ["Ga", 0.8333, 1.0, 0.1724], ["Ga", 0.6667, 0.1667, 0.1724], ["Ga", 0.8333, 0.5, 0.1724], ["Ga", 0.0, 0.8333, 0.1724], ["Ga", 1.0, 0.3333, 0.1724], ["N", 0.0, 0.5, 0.1865], ["N", 0.1667, 0.8333, 0.1865], ["N", 0.0, 0.0, 0.1865], ["N", 0.1667, 0.3333, 0.1865], ["N", 0.3333, 0.6667, 0.1865], ["N", 0.3333, 0.1667, 0.1865], ["N", 0.5, 0.5, 0.1865], ["N", 0.6667, 0.8333, 0.1865], ["N", 0.5, 0.0, 0.1865], ["N", 0.6667, 0.3333, 0.1865], ["N", 0.8333, 0.6667, 0.1865], ["N", 0.8333, 0.1667, 0.1865], ["Ga", 0.0, 0.5, 0.2298], ["Ga", 0.1667, 0.8333, 0.2298], ["Ga", 0.0, 0.0, 0.2298], ["Ga", 0.1667, 0.3333, 0.2298], ["Ga", 0.3333, 0.6667, 0.2298], ["Ga", 0.3333, 0.1667, 0.2298], ["Ga", 0.5, 0.5, 0.2298], ["Ga", 0.6667, 0.8333, 0.2298], ["Ga", 0.5, 0.0, 0.2298], ["Ga", 0.6667, 0.3333, 0.2298], ["Ga", 0.8333, 0.6667, 0.2298], ["Ga", 0.8333, 0.1667, 0.2298], ["N", 0.1667, 0.6667, 0.244], ["N", 0.3333, 1.0, 0.244], ["N", 0.1667, 0.1667, 0.244], ["N", 0.3333, 0.5, 0.244], ["N", 0.5, 0.8333, 0.244], ["N", 0.5, 0.3333, 0.244], ["N", 0.6667, 0.6667, 0.244], ["N", 0.8333, 1.0, 0.244], ["N", 0.6667, 0.1667, 0.244], ["N", 0.8333, 0.5, 0.244], ["N", 0.0, 0.8333, 0.244], ["N", 1.0, 0.3333, 0.244], ["H", 0.3333, 1.0, 0.2666], ["H", 0.1667, 0.1667, 0.2666], ["H", 0.3333, 0.5, 0.2666], ["H", 0.5, 0.8333, 0.2666], ["H", 0.6667, 0.6667, 0.2666], ["H", 0.6667, 0.1667, 0.2666], ["H", 0.8333, 0.5, 0.2666], ["H", 0.0, 0.8333, 0.2666], ["H", 1.0, 0.3333, 0.2666], ["O", 0.133, 0.5398, 0.6992], ["O", 0.7898, 0.6868, 0.962], ["O", 0.8766, 0.3446, 0.7146], ["O", 0.3142, 0.6582, 0.9591], ["Be", 0.7353, 0.4848, 0.8398], ["O", 0.7182, 0.9944, 0.7629], ["O", 0.0615, 0.5287, 0.9022], ["O", 0.531, 0.3248, 0.7095], ["O", 0.8731, 0.8585, 0.7109], ["O", 0.0115, 0.0209, 0.9608], ["O", 0.1518, 0.8229, 0.9595], ["Zr", 0.6917, 0.4739, 0.7357], ["Be", 0.7353, 0.7659, 0.7314], ["O", 0.8444, 0.0076, 0.9161], ["Be", 0.0828, 0.3593, 0.7875], ["O", 0.8834, 0.5791, 0.7631], ["Be", 0.8324, 0.6929, 0.93], ["Zr", 0.8052, 0.9879, 0.6896], ["O", 0.4474, 0.8863, 0.7388], ["Be", 0.9195, 0.0725, 0.9451], ["O", 0.284, 0.8278, 0.9071], ["Be", 0.0226, 0.0841, 0.78], ["O", 0.6613, 0.5239, 0.8652], ["O", 0.0557, 0.3984, 0.7525], ["Be", 0.7263, 0.1191, 0.8831], ["O", 0.8349, 0.86, 0.8668], ["O", 0.5919, 0.9772, 0.89], ["O", 0.214, 0.6837, 0.7588], ["O", 0.2153, 0.1325, 0.9078], ["O", 0.2487, 0.4082, 0.7802], ["O", 0.978, 0.1916, 0.7829], ["O", 0.8587, 0.6487, 0.6571], ["O", 0.1561, 0.2917, 0.6631], ["O", 0.8274, 0.6429, 0.8256], ["O", 0.8047, 0.1445, 0.8535], ["O", 0.6732, 0.3473, 0.8217], ["O", 0.515, 0.607, 0.8208], ["Be", 0.7646, 0.894, 0.7815], ["Zr", 0.1753, 0.6673, 0.9358], ["Zr", 0.8634, 0.6886, 0.8742], ["O", 0.7538, 0.1969, 0.7943], ["Zr", 0.8408, 0.2141, 0.7514], ["O", 0.6738, 0.8965, 0.8121], ["O", 0.6984, 0.083, 0.7137], ["Be", 0.2588, 0.0904, 0.7701], ["O", 0.6699, 0.2699, 0.7491], ["O", 0.962, 0.8387, 0.9129], ["O", 0.3799, 0.6355, 0.7194], ["Zr", 0.3423, 0.3348, 0.9382], ["Zr", 0.4003, 0.8348, 0.8745], ["O", 0.7604, 0.7658, 0.7655], ["O", 0.64, 0.8218, 0.9587], ["O", 0.705, 0.3492, 0.9588], ["O", 0.6473, 0.8395, 0.7176], ["Zr", 0.4164, 0.4189, 0.7974], ["Zr", 0.871, 0.0087, 0.8389], ["Be", 0.6472, 0.6832, 0.9472], ["Be", 0.8329, 0.4989, 0.6711], ["Be", 0.1706, 0.8466, 0.8409], ["Be", 0.6514, 0.0181, 0.794], ["Zr", 1.0, 0.3424, 0.6839], ["O", 0.368, 0.3917, 0.8955], ["O", 0.6715, 0.8278, 0.6605], ["O", 0.5056, 0.5133, 0.9573], ["Be", 0.0197, 0.5744, 0.8738], ["O", 0.0016, 0.5086, 0.9597], ["O", 0.9746, 0.9962, 0.6612], ["O", 0.7059, 0.7119, 0.9129], ["Be", 0.2838, 0.6299, 0.6935], ["O", 0.3858, 0.0404, 0.7034], ["O", 0.5468, 0.0389, 0.6593], ["O", 0.1665, 0.892, 0.6619], ["O", 0.8446, 0.5752, 0.9127], ["Be", 0.2741, 0.0344, 0.6804], ["Be", 0.3562, 0.9537, 0.7316], ["Be", 0.5364, 0.743, 0.8059], ["O", 0.864, 0.5645, 0.7051], ["O", 0.9252, 0.9491, 0.799], ["Zr", 0.6578, 1.0, 0.9356], ["O", 0.0648, 0.1466, 0.8476], ["Zr", 0.846, 0.405, 0.9285], ["O", 0.5097, 0.0195, 0.7981], ["O", 0.3065, 0.8194, 0.8357], ["O", 0.5794, 0.4368, 0.7732], ["O", 0.105, 0.7784, 0.7191], ["Zr", 0.5323, 0.6733, 0.689], ["O", 0.1855, 0.1056, 0.6979], ["O", 0.6358, 0.6073, 0.7171], ["O", 0.1888, 0.3331, 0.9583], ["O", 0.1283, 0.0908, 0.7577], ["O", 0.3144, 0.1555, 0.9598], ["O", 0.7602, 0.2147, 0.9093], ["Zr", 0.3661, 0.3148, 0.6902], ["Zr", 0.8553, 0.3246, 0.8305], ["Zr", 0.5639, 0.2227, 0.7878], ["O", 0.234, 0.0066, 0.8516], ["Zr", 0.9855, 0.7907, 0.689], ["O", 0.5232, 0.0102, 0.9603], ["Be", 0.2034, 0.403, 0.7474], ["O", 0.9884, 0.1539, 0.7092], ["O", 0.0582, 0.7263, 0.8637], ["Be", 0.8266, 0.8697, 0.9043], ["Zr", 0.9174, 0.742, 0.7901], ["O", 0.4356, 0.7387, 0.7828], ["O", 0.8485, 0.1625, 0.661], ["O", 0.8695, 0.4737, 0.8595], ["O", 0.378, 0.3545, 0.8401], ["Be", 0.0825, 0.1327, 0.678], ["Be", 0.3763, 0.7229, 0.7489], ["Zr", 0.488, 0.5379, 0.866], ["Zr", 0.5897, 0.1695, 0.691], ["O", 0.9524, 0.4629, 0.6577], ["Be", 0.1341, 0.1589, 0.7266], ["O", 0.4752, 0.4895, 0.6635], ["O", 0.367, 0.2064, 0.7912], ["Zr", 0.1363, 0.9764, 0.9363], ["O", 0.0343, 0.4184, 0.8134], ["O", 0.3065, 0.9885, 0.7608], ["O", 0.1151, 0.8216, 0.8046], ["O", 0.3636, 0.6711, 0.664], ["O", 0.6887, 0.3488, 0.6625], ["O", 0.3653, 0.1756, 0.6596], ["Be", 0.6077, 0.9423, 0.7348], ["O", 0.837, 0.1349, 0.9608], ["Zr", 0.314, 0.8427, 0.7896], ["Zr", 0.0374, 0.5803, 0.7343], ["Zr", 0.2411, 0.1742, 0.8637], ["O", 0.4268, 0.6755, 0.8764], ["O", 0.2493, 0.3307, 0.7242]]}, "definitions": "The barrier for holes is the channel's valence edge less the insulator's, and that for electrons is the insulator's conduction edge less the channel's. By our own rule, the glass's valence edge passes over one filled level for every 20 anions, which in oxides usually puts it 0.2 to 0.7 eV under the highest, and with nitrogen can put it further. Its conduction edge passes over up to as many empty levels that are spread over fewer than ten atoms.", "run_times": ["r²SCAN and HSE06 on the channel's crystal (4 atoms): 11 s on 16 vCPUs (Intel Xeon).", "melt, quench and vibrations of the glass with PET-MAD, 6 runs (115 atoms): 1,049 to 3,280 s each on 4 vCPUs (AMD EPYC, Intel Xeon).", "r²SCAN relaxation of the glass in the DFT code, 6 runs (115 atoms): 118 to 645 s each on 16 vCPUs (AMD EPYC, Intel Xeon).", "levels of the glass in the DFT code, once with HSE06 and twice with dielectric-dependent PBE0, 6 runs (115 atoms): 189 to 731 s each on 16 vCPUs (AMD EPYC, Intel Xeon).", "melt and quench of the insulator on the channel with PET-MAD, 10 runs (297 atoms): 646 to 1,842 s each on 16 vCPUs (AMD EPYC, Intel Xeon).", "r²SCAN relaxation of the stack in the DFT code, 10 runs (387 atoms): 262 to 684 s each on 16 vCPUs (AMD EPYC, Intel Xeon)."]}